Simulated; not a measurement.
{"formula": "Na2TlAg3Br6", "space_group": "C2/m", "property": "electric field gradients and quadrupole couplings", "method": {"name": "r²SCAN+rVV10", "program": "dft", "known_error": "In our tests on 74 crystals, 83 quadrupole couplings of various elements lay typically 10% from the measured ones, and within 25% four times in five, though small ones can be far off."}, "notes": ["The gradients are for atoms at rest. Vzz is the tensor's principal value of largest size. A coupling is the size of eQVzz/h, for the isotope's tabulated quadrupole moment Q (Stone, IAEA, INDC(NDS)-0833, 2021). A site's number counts its element's sites in the structure's order.", "Spin–orbit coupling is left out, which can move the gradients at and beside Tl. In our tests it moved some heavy elements' by next to nothing, and Bi's in Bi₂Se₃ by over half.", "We haven't compared a gradient at Tl with measurement, so the known error doesn't cover it.", "The remaining notes are on the crystal's structure and ground state.", "r²SCAN+rVV10 puts Cu's and Ag's filled d levels too high, so such a compound's gap is typically 1 to 2 eV too narrow, and can close."], "caution": "Some of these results are doubtful; see the notes after them.", "structure": {"cell": {"a": 18.143, "b": 4.196, "c": 8.48, "beta": 102.5}, "sites": [["Na", "4i", 0.3314, 0, 0.662], ["Tl", "2a", 0, 0, 0], ["Ag", "2c", 0, 0, 0.5], ["Ag", "4i", 0.3362, 0, 0.1696], ["Br", "4i", 0.1657, 0, 0.5855], ["Br", "4i", 0.1785, 0, 0.0879], ["Br", "4i", 0.4961, 0, 0.278]], "relaxed_in": "r²SCAN+rVV10", "starting_structure": "a calculated one from the Alexandria database"}, "values": {"sites": {"Na": {"Vzz_1e21_V_per_m2": -0.122, "asymmetry": 0.94, "isotope": "23Na", "quadrupole_coupling_size_MHz": 0.306, "highest_NQR_line_MHz": 0.174}, "Tl": {"Vzz_1e21_V_per_m2": 2.98, "asymmetry": 0.29}, "Ag1": {"Vzz_1e21_V_per_m2": 2.24, "asymmetry": 0.92}, "Ag2": {"Vzz_1e21_V_per_m2": -3.09, "asymmetry": 0.1}, "Br1": {"Vzz_1e21_V_per_m2": 1.04, "asymmetry": 0.56, "Vzz_axis": "at 78° to its shortest bond (to Ag)", "isotope": "79Br", "quadrupole_coupling_size_MHz": 7.75, "highest_NQR_line_MHz": 4.07}, "Br2": {"Vzz_1e21_V_per_m2": 4.82, "asymmetry": 0.08, "Vzz_axis": "at 16° to its shortest bond (to Ag)", "isotope": "79Br", "quadrupole_coupling_size_MHz": 36.0, "highest_NQR_line_MHz": 18.0}, "Br3": {"Vzz_1e21_V_per_m2": -2.81, "asymmetry": 0.39, "Vzz_axis": "at 56° to its shortest bond (to Ag)", "isotope": "79Br", "quadrupole_coupling_size_MHz": 21.0, "highest_NQR_line_MHz": 10.8}}}, "ground_state": {"method": "r²SCAN+rVV10", "program": "dft", "energy_above_hull_meV_per_atom": 38, "magnetic_order": "none"}, "notes_on_the_results": {"notes": ["By Löwdin's projections, Br1's p orbital along the axis of Vzz holds 1.89 electrons, and the two across it 1.89 each on average; Br2's p orbital along the axis of Vzz holds 1.80 electrons, and the two across it 1.88 each on average; Br3's p orbital along the axis of Vzz holds 1.83 electrons, and the two across it 1.83 each on average. These counts move charge from anions to cations, so they compare only between sites with like neighbours, and to about 0.03 electron. In our tests an imbalance of under 0.2 electron followed the gradient poorly.", "Where the asymmetry is near 1, Vzz's sign and axis say little."]}, "run_times": {"this_property": ["r²SCAN+rVV10 single point with electric field gradients (12 atoms, 144 k-points): 6 s on 16 vCPUs (AMD EPYC).", "r²SCAN+rVV10 single point (12 atoms, 144 k-points): 6 s on 16 vCPUs (AMD EPYC).", "Together these used 3.2 vCPU-minutes."]}}